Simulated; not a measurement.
{"formula": "LaRh6SiAs3", "space_group": "P-6m2", "property": "relaxed structure and formation energy", "method": {"name": "r²SCAN", "program": "dft", "known_error": "On compounds other than oxides and halides in our tests, it missed measured formation enthalpies by 0.06 eV per atom and volumes by 1.6% on average. Its competing phases and elements may have used any of our builds. Put on one zero, their energies agreed within 0.13 meV per atom in nine of ten, but about one magnetic run in fifty ended in another state."}, "notes": ["A learned potential took the relaxation's first steps, and DFT finished it. No distortion of lower symmetry was looked for, except any that an order of spins or orbitals brings, so the crystal may be unstable against one.", "The hull is built from a list of measured and predicted phases of these elements, in the same method. Most of those were relaxed by a learned potential and then loosely by DFT, which in a few left the potential's cell as it was.", "In our tests the cohesive energies of 22 transition metals missed by 0.4 eV per atom on average, and a compound carries its elements' errors in proportion.", "The states at the Fermi level are averaged over about 0.1 eV.", "A label such as Rh1 counts that element's sites, in the structure's order.", "Our list of phases has no other structure of this formula, so none was compared."], "structure": {"cell": {"a": 7.165, "c": 3.853}, "sites": [["La", "1a", 0, 0, 0], ["Rh", "3j", 0.5313, 0.4687, 0], ["Rh", "3k", 0.2036, 0.7964, 0.5], ["Si", "1c", "1/3", "2/3", 0], ["As", "3k", 0.8069, 0.1931, 0.5]], "relaxed_in": "r²SCAN", "before_relaxation": {"source": "a calculated one from the Open Quantum Materials Database", "space_group": "P-6m2", "cell": {"a": 7.22, "c": 3.884}, "sites": [["La", "1a", 0, 0, 0], ["Rh", "3j", 0.5316, 0.4684, 0], ["Rh", "3k", 0.2029, 0.7971, 0.5], ["Si", "1c", "1/3", "2/3", 0], ["As", "3k", 0.8073, 0.1927, 0.5]]}}, "values": {"formation_energy_eV_per_atom": -0.867, "energy_above_hull_meV_per_atom": 0, "cohesive_energy_eV_per_atom": 5.4, "band_gap_eV": 0.0, "states_at_fermi_level_per_eV_per_atom": 0.48, "unenhanced_sommerfeld_coefficient_mJ_per_K2_per_mol_of_atoms": 1.13, "density_g_per_cm3": 9.78, "volume_Å3_per_atom": 15.57, "magnetic_order": "none", "dimensions_of_bonding": 3, "is_polar": false, "nearest_neighbours_Å": {"Rh–As": 2.46, "Rh–Si": 2.46, "La–As": 3.08}, "neighbours": {"La": "6 As at 3.08 Å, 6 Rh at 3.18 Å and 2 La at 3.85 Å [LaAs₆ trigonal prism; 6 more Rh at 3.60 Å]", "Rh1": "1 Si at 2.46 Å, 4 As at 2.58 Å and 6 Rh (4 at 2.90 and 2 at 2.91 Å)", "Rh2": "2 As at 2.46 Å, 2 Si at 2.51 Å, 6 Rh (2 at 2.79 and 4 at 2.90 Å) and 2 La at 3.18 Å", "Si": "9 Rh (3 at 2.46 and 6 at 2.51 Å) [tricapped trigonal prism]", "As": "6 Rh (2 at 2.46 and 4 at 2.58 Å) and 2 La at 3.08 Å"}, "shortest_distances_of_other_pairs_Å": {"Si–Si": 3.85}, "lowest_mixture_of_other_formulas": [{"formula": "LaRh5As3", "space_group": "Pnma", "share_of_atoms": 0.654, "formation_energy_eV_per_atom": -0.822, "structure_is_by_analogy": true}, {"formula": "Rh3Si2", "space_group": "P-3m1", "share_of_atoms": 0.227, "formation_energy_eV_per_atom": -0.858, "structure_is_from": "the Materials Project"}, {"formula": "LaRh2As2", "space_group": "P4/nmm", "share_of_atoms": 0.091, "formation_energy_eV_per_atom": -1.066, "structure_is_from": "the Materials Project"}, {"formula": "RhAs2", "space_group": "P2_1/c", "share_of_atoms": 0.027, "formation_energy_eV_per_atom": -0.568, "structure_is_from": "the Materials Project"}], "energy_above_that_mixture_meV_per_atom": -22}, "notes_on_the_results": {"notes": ["Through its 6 As, La shares faces with 2 La, edges with 12 Rh, and corners with 12 Rh. Through its 4 As, Rh1 shares edges with 2 La and 4 Rh, and corners with 4 La and 12 Rh (Rh–As–Rh 70 to 139°). Through its 2 As, Rh2 shares edges with 2 La, and corners with 10 Rh (Rh–As–Rh 70 to 131°). That count leaves out Si.", "The formation energy is relative to double hcp La, fcc Rh, diamond Si and black As (not its usual form).", "The relaxed crystal is itself among the listed phases, one from OQMD.", "No lower state came from starting with parallel or opposed spins."]}, "run_times": {"relaxation_and_ground_state": ["The learned potential PET-MAD, first guess at the structure, which DFT may not use (11 atoms): 16 s on 4 vCPUs (AMD EPYC).", "r²SCAN single point, 11 runs (11 atoms): from 10 s (250 k-points, light settings) to 44 s (225 k-points, spin-polarised, light settings) on 4 vCPUs (AMD EPYC), summing to 4.2 min.", "r²SCAN single point, 3 runs (spin-polarised, light settings): from 12 s (11 atoms, 225 k-points) to 20 s (22 atoms, 162 k-points) on 16 vCPUs, summing to 47 s.", "r²SCAN relaxation (11 atoms, 270 k-points, 5 steps): 11 s on 16 vCPUs (AMD EPYC).", "r²SCAN single point with band energies (11 atoms, 360 k-points, bands at 128 k-points): 9 s on 16 vCPUs (AMD EPYC).", "Together these used 36 vCPU-minutes."]}}